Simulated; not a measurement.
{"formula": "Sr2NiRhO6", "space_group": "I4/m", "property": "magnetic ground state among collinear orders", "method": {"name": "r²SCAN+U (U = 2.4 eV on Ni)", "program": "dft", "known_error": "On oxides and halides with a U in our tests, it told rightly whether a magnet has a net moment or is an antiferromagnet in 158 of 184, missed measured ordered moments by 0.3 μB on average, and gave an order to 10 of 11 that really have none. Its competing phases and elements may have used one too. Put on one zero, their energies agreed within 0.13 meV per atom in nine of ten, but about one magnetic run in fifty ended in another state."}, "notes": ["The moments are spins alone, and a site's is that within a sphere whose radius is about 0.4 of its atom's shortest bond. That holds only a third to three quarters of a 4d or 5d ion's spin.", "A label such as O1 counts that element's sites, in the structure's order."], "caution": "Some of these results are doubtful; see the notes after them.", "values": {"magnetic_order": "antiferromagnetic", "kind_of_order_is_decided_in_this_method": true, "net_moment_μB_per_formula_unit": 0.0, "site_moments_μB": {"Ni": [1.66, -1.66], "Rh": [1.23, -1.23], "O1": [0.21, -0.21], "O2": [0.22, -0.22, 0.17, -0.17]}, "list_of_orders": [{"order": "the ground state's order (spins opposed in half of the Ni–Rh pairs at 3.89 Å, none at 3.97 Å and half of the Ni–Ni pairs at 5.50 Å)", "energy_meV_per_magnetic_atom": -8.4}, {"order": "parallel spins", "energy_meV_per_magnetic_atom": 0}, {"order": "spins opposed in half of the Ni–Rh pairs at 3.89 Å, half at 3.97 Å and half of the Ni–Ni pairs at 5.50 Å", "energy_meV_per_magnetic_atom": 0.4}, {"order": "Ni opposed to Rh (spins opposed in all of the Ni–Rh pairs at 3.89 Å, all at 3.97 Å and none of the Ni–Ni pairs at 5.50 Å)", "energy_meV_per_magnetic_atom": 67}]}, "structure": {"cell": {"a": 5.5, "c": 7.932}, "sites": [["Sr", "4d", 0, 0.5, 0.25], ["Ni", "2a", 0, 0, 0], ["Rh", "2b", 0, 0, 0.5], ["O", "4e", 0, 0, 0.257], ["O", "8h", 0.2156, 0.2962, 0]], "relaxed_in": "r²SCAN+U (U = 2.4 eV on Ni)", "starting_structure": "a calculated one from the Alexandria database"}, "ground_state": {"method": "r²SCAN+U", "program": "dft", "energy_above_hull_meV_per_atom": 0}, "notes_on_the_results": {"notes": ["By their coarse meshes of k-points, the list's energies can be several meV off.", "Spins are opposed in half of the Ni–Rh pairs at 3.89 Å and in none at 3.97 Å. The spins form (100) layers 2.8 Å apart, two up and two down. The pairs that O bridges at over 140° are Ni–O–Rh at 3.89 Å (162°), half opposed; and Ni–O–Rh at 3.97 Å (180°), all parallel.", "This is the lowest state found from nine collinear starts. The list's distances and energies, per Ni or Rh atom, are from rougher runs with fewer k-points, on the structure relaxed from parallel spins. With the two compared states relaxed and with the full k-points, this state lies 16.7 meV per Ni or Rh atom below parallel spins. The list leaves out further states, from +3.7 up. In the list, the state at +67 is a metal.", "In its magnetic order, a distortion shifts atoms by up to 0.04 Å, which is averaged out in the structure that is given. Before that averaging, Rh has 6 O at 1.91 to 1.94 Å.", "The crystal has moments on Rh, which has no U, and in our tests on such compounds the gap in r²SCAN+U was typically a third of HSE06's.", "The ground state leaves out spin–orbit coupling, which is strong on Rh, and can change or remove the moments, and with them the order and any gap."]}}